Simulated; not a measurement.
{"material": "amorphous Si₄₅H₄₀N₁₅ at 2.065 g/cm³", "nominal_atomic_percent": {"H": 40.0, "N": 15.0, "Si": 45.0}, "how_its_cells_were_made": "Learned potentials (NEPs) cooled 6 melts of about 140 atoms (starting temperature 2700 to 3100 K) at 5.9 to 27 K/ps, at the stated density. Of several coolings of each, the amorphous one of lowest energy was annealed by the learned potential PET-MAD. The amorphous ones were 3 from NEP89 and 3 from the NEP fitted to PBEsol. VASP, in r²SCAN+rVV10 without spin, then relaxed each glass's atoms at 0 K. Springs hindered gas molecules from forming while it was hot. The density is an input. So fast a quench leaves far more dangling bonds than a real film has, and the composition may really crystallise or unmix.", "cell": "Number 5 of 6. One cell's values scatter about the glass's.", "atoms_in_the_cell": {"H": 55, "N": 21, "Si": 62}, "structure": {"method": "A learned potential's quench, last relaxed in r²SCAN+rVV10 by our DFT code.", "cubic_cell_side_angstrom": 11.891, "positions_angstrom": {"H": [[11.11, 0.53, 8.79], [8.39, 4.11, 1.66], [6.86, 0.94, 8.1], [0.91, 10.87, 3.2], [8.99, 3.79, 7.02], [5.86, 6.21, 10.68], [9.99, 0.32, 2.25], [9.37, 11.57, 9.74], [1.29, 3.43, 1.97], [0.24, 8.81, 8.4], [10.69, 2.75, 9.58], [0.8, 6.1, 0.46], [5.62, 6.13, 1.44], [9.0, 0.09, 7.76], [2.1, 8.04, 11.0], [1.98, 7.92, 3.68], [7.73, 3.82, 4.98], [7.24, 8.29, 4.1], [10.3, 3.65, 4.06], [6.24, 3.6, 6.91], [10.61, 5.56, 8.53], [7.67, 2.69, 2.98], [1.5, 9.86, 10.98], [0.1, 8.17, 10.58], [0.2, 1.33, 1.51], [4.44, 7.0, 4.81], [3.98, 7.86, 0.26], [2.05, 6.77, 1.59], [5.5, 11.64, 6.83], [8.59, 10.2, 3.84], [8.05, 9.94, 8.52], [10.95, 1.94, 3.87], [5.13, 1.99, 6.55], [11.83, 10.67, 5.55], [8.04, 1.42, 5.96], [8.4, 8.71, 5.88], [9.87, 9.86, 2.31], [3.46, 10.19, 11.37], [3.36, 5.21, 1.49], [1.0, 0.34, 10.87], [8.14, 6.03, 9.77], [2.03, 9.29, 7.35], [9.52, 11.47, 5.45], [1.73, 11.0, 8.97], [10.3, 10.2, 7.65], [7.82, 5.2, 8.3], [8.01, 6.02, 3.01], [3.7, 6.88, 2.64], [8.65, 11.23, 0.07], [0.17, 9.12, 4.43], [1.72, 1.95, 11.81], [7.04, 11.57, 1.39], [11.41, 10.6, 9.88], [10.22, 1.86, 6.95], [6.74, 3.66, 9.65]], "N": [[8.49, 6.14, 6.04], [10.49, 6.08, 10.94], [11.48, 10.81, 0.63], [8.1, 6.38, 0.38], [10.17, 1.36, 11.7], [7.57, 1.36, 10.55], [10.46, 5.71, 1.86], [7.4, 8.78, 10.68], [9.61, 7.71, 3.82], [9.76, 8.14, 9.15], [7.61, 8.77, 1.78], [11.8, 3.81, 11.71], [8.9, 3.83, 11.11], [5.07, 9.85, 1.4], [9.82, 8.58, 0.08], [2.34, 9.37, 1.64], [7.06, 7.71, 7.98], [11.77, 8.17, 2.06], [10.76, 7.95, 6.39], [10.22, 4.41, 4.72], [0.05, 6.53, 4.33]], "Si": [[2.9, 11.71, 6.28], [8.42, 8.84, 3.3], [7.33, 3.04, 10.88], [4.48, 1.02, 0.12], [0.61, 0.05, 5.89], [10.58, 7.77, 10.64], [3.82, 4.9, 8.3], [3.68, 9.27, 0.61], [8.46, 0.05, 6.39], [1.63, 3.35, 11.35], [8.93, 0.39, 10.96], [7.3, 6.15, 7.31], [11.4, 5.43, 0.37], [5.54, 3.06, 0.62], [6.2, 2.9, 2.89], [6.53, 10.69, 6.29], [0.26, 7.96, 5.32], [4.15, 1.63, 5.5], [0.46, 1.75, 4.35], [8.09, 8.58, 9.1], [5.51, 4.86, 6.58], [10.43, 2.93, 11.02], [6.43, 0.55, 9.46], [8.69, 5.54, 1.79], [2.71, 3.04, 9.2], [3.15, 11.21, 8.56], [3.31, 3.55, 4.43], [5.77, 8.73, 7.34], [5.16, 6.69, 2.75], [3.0, 7.54, 9.92], [5.15, 0.91, 3.54], [10.93, 0.51, 1.12], [9.29, 7.58, 5.54], [4.16, 8.13, 5.72], [11.69, 5.11, 5.3], [3.67, 10.16, 4.68], [10.92, 6.95, 2.99], [3.62, 4.46, 0.24], [0.9, 3.07, 7.79], [8.85, 5.55, 10.94], [5.89, 11.14, 0.57], [8.84, 4.47, 5.7], [4.44, 5.83, 10.41], [6.26, 10.14, 10.43], [5.85, 10.68, 4.09], [2.12, 7.96, 6.68], [11.43, 1.25, 7.55], [0.45, 10.87, 11.0], [4.42, 9.34, 9.15], [5.28, 4.74, 4.18], [3.31, 0.72, 2.06], [4.08, 1.13, 9.71], [11.78, 5.19, 7.7], [8.14, 8.15, 0.27], [2.04, 2.46, 2.83], [1.37, 3.51, 5.58], [1.92, 6.31, 8.23], [10.79, 9.36, 1.26], [10.76, 8.82, 7.88], [1.57, 7.98, 2.25], [6.01, 8.93, 2.53], [2.33, 10.65, 2.81]]}}, "density": {"method": "It's an input.", "g_per_cm3": 2.06}, "pressure": {"method": "The static pressure at that density, in r²SCAN+rVV10 by our DFT code.", "known_error": "It was within 1.5 GPa of VASP's in 19 films. It depends on the quench, and isn't a prediction of a deposited film's stress.", "gpa": 3.0}, "thermal_conductivity": {"method": "Calculated by the harmonic theory of Allen and Feldman, in r²SCAN+rVV10 without spin, by our plane-wave PAW DFT code. That relaxed the cell's atoms again at its volume, to 0.003 eV/Å, and found its force constants by perturbation theory, at 500 eV and the k-point (¼, ¼, ¼). They were interpolated to 4×4×4 wavevectors, with the long-ranged forces of the Born charges. A mode's diffusivity sums its couplings to the others by the heat flux, and we gave that sum's delta function a Gaussian's standard deviation of 1.4 meV, which is four spacings of the lower half of the modes. The modes have Bose–Einstein statistics, and the structure is frozen at every temperature. Anharmonicity, the long free paths of sound waves, any electrons' heat and a film's interfaces are left out.", "known_error": "It failed its check, and can read far too low. For 17 films of silicon nitride, silicon and carbon at room temperature, it gave a median 0.7 of the measured value, and 0.4 to 1.0 for eight in ten. It told them apart no better than one constant does. Hydrogenated silicon came out at a third of the measured value, and a bulk diamond-like carbon at under a tenth. Three carbon films read 0.8 to 1.5 at room temperature, and 0.4 to 0.9 at 100 K.", "at_300_k_w_per_m_k": 0.571, "along_x_y_and_z_at_300_k_w_per_m_k": [0.548, 0.565, 0.599], "by_temperature_w_per_m_k": {"100 K": 0.322, "150 K": 0.423, "200 K": 0.489, "250 K": 0.536, "300 K": 0.571, "400 K": 0.618, "500 K": 0.646, "600 K": 0.665}}, "dielectric_response": {"method": "Perturbation theory in r²SCAN+rVV10 by our DFT code, on a shifted 2×2×2 mesh, with the ions' part from the harmonic modes at Γ. One soft mode can dominate that part in a cell.", "known_error": "These weren't checked against measurements, and defect levels in a quenched cell's gap can inflate them. In 16 cells the electronic constant was a median 7% above that of a method in VASP, and the static one 11%.", "electronic_dielectric_constant": 6.19, "static_dielectric_constant": 8.25, "mean_born_charges_e": {"H": -0.51, "N": -2.78, "Si": 1.39}}, "run_times": ["r²SCAN+rVV10 relaxation, perturbation theory with a field and Allen–Feldman sums in our DFT code (138 atoms): 2,053 s on 16 vCPUs (AMD EPYC)."]}